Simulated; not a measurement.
{"formula": "Mg2Ag7Sn2Sb", "space_group": "Cmmm", "property": "band gap", "method": {"name": "HSE06, without phonons or spin–orbit coupling, but for the values that name the coupling", "program": "dft", "known_error": "In our tests HSE06 closed several narrow gaps, of up to 0.3 eV, and an optical one of 0.75 eV. A zero can also be false where the real crystal has a lower symmetry."}, "notes": ["The remaining notes are on the crystal's structure and ground state.", "r²SCAN puts grey tin, the reference for Sn, about 0.1 eV per atom too far below white tin, the metal (against the real difference in Mehl et al., arXiv:2010.07168). So a metal's formation energy can be about 0.1 eV too high for each Sn atom, as our fit to measured intermetallics also finds, with a wide scatter. That changes its energy above the hull only where elemental Sn is a competing phase."], "structure": {"cell": {"a": 5.919, "b": 6.248, "c": 13.116}, "sites": [["Mg", "4k", 0, 0, 0.3145], ["Ag", "2a", 0, 0, 0], ["Ag", "4h", 0.2442, 0, 0.5], ["Ag", "8m", 0.25, 0.25, 0.1624], ["Sn", "4l", 0, 0.5, 0.3148], ["Sb", "2b", 0.5, 0, 0]], "relaxed_in": "r²SCAN", "starting_structure": "a calculated one from the Alexandria database"}, "values": {"band_gap_eV": 0.0, "band_gap_with_spin_orbit_eV": 0.0}, "ground_state": {"method": "r²SCAN", "program": "dft", "energy_above_hull_meV_per_atom": 137, "band_gap_eV": 0.0, "band_gap_with_spin_orbit_eV": 0.0, "magnetic_order": "none"}, "notes_on_the_results": {"notes": ["When HSE06 is made self-consistent with spin–orbit coupling, there is still no gap."]}, "run_times": {"this_property": ["HSE06 single point with band energies (12 atoms, 98 k-points, bands at 11 k-points): 75 s on 16 vCPUs (Intel Xeon).", "r²SCAN+SOC single point with band energies (12 atoms, 120 k-points, with a search for the band edges over many further k-points): 56 s on 16 vCPUs (Intel Xeon).", "HSE06+SOC single point with band energies (12 atoms, 98 k-points, bands at 4 k-points): 7.6 min on 32 vCPUs (Intel Xeon).", "Together these used 4.6 vCPU-hours."]}}